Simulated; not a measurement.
{"subject": "Diffusion of one Rh adatom on Mo(110), with half a layer of O in threefold hollows (2×1)", "series": ["Adatoms on Mo(110), with half a layer of O in threefold hollows (2×1), in which the adatom changes"], "substrate": "The cell has Mo₆₄O₈ and one adatom, in 10.89 × 10.89 Å at 109°, and is 23.3 Å high. The slab was cut from the bulk crystal, with 4 atomic layers. The lowest 2 are held at the bulk's places. Its lattice constants are r²SCAN+rVV10's. The pattern of O is borrowed from W(110). The clean slab was relaxed in each semilocal method, also from one random shake, which found nothing lower by over 0.02 eV.", "method": {"r²SCAN+rVV10": "Plane-wave PAW in the DFT code, with a cutoff of 570 eV (the middle of a smooth one), 3 × 3 k-points centred on Γ, Gaussian smearing of 0.15 eV extrapolated to zero, and a dipole correction. Sites and saddles were run without spin, unless a test of each found a lower magnetic state. Each site and saddle is converged to 0.03 eV/Å on DFT's own forces, and each saddle's DFT curvature along its path is negative or nearly zero, unless a doubt says otherwise. Forces had an SCF tolerance of 1e-6 eV an atom, which is looser than the default. Each energy had the default, and the program's search for lower electronic states.", "rev-vdW-DF2": "Converged in the same way in the same cell, with a cutoff of 510 eV. r²SCAN+rVV10's points didn't give its barriers, so it had a search of its own, from those paths.", "RPBE": "Converged in the same way in the same cell, with a cutoff of 510 eV. r²SCAN+rVV10's points didn't give its barriers, so it had a search of its own, from those paths.", "search": "The learned potential PET-MAD-S v1.6.0, corrected to this case's 29 r²SCAN+rVV10 points, proposed the structures. From 18 unlike places it found 4 sites and traced 21 paths between sites. Exchange with the surface's atoms isn't covered. Every energy here is DFT's, but which sites a saddle joins, and the stability of each point in other directions, rest on that corrected potential.", "left_out": "The energies have no zero-point or thermal part, and no spin–orbit coupling. The cell is neutral, and the surface has no defects but those named."}, "known_errors": ["Against 87 measured barriers on flat faces, mostly of metals, r²SCAN+rVV10's median error is 26% (0.08 eV), more often too high than too low, which misses our mark of 20%. Between cases that share an adatom or a substrate and differ by over 0.1 eV, it has the right order in 169 of 186 pairs, with a mean error of 47% of the mean difference. The measurements have errors too, and those of different laboratories sometimes differ severalfold. Only 9 of them aren't on metals (Ge(001), Si(001), TiO2(110), graphene), and there the median error is 31% (0.09 eV), or 26% in PBEsol.", "Against 26 measured adsorption energies of metal atoms, nearly all on metals, r²SCAN+rVV10's median error is 26% (0.53 eV; always guessing the measured median gives 15%), and it binds too strongly in 21. That misses our mark of 10%.", "A harder search from other starts, begun on another potential, was made for 19 random cases of this sort (4 slower ones, on the less symmetric faces above all, had not ended, and may do worse). It changed 1 of 18 barriers by over 0.03 eV (+0.12 eV), and 3 more had a value in only one of the searches. Rearranged structures are only met by chance, and it met one over 0.1 eV below the usual search's lowest in 4 of those cases. In one its lowest site was 0.1 eV (3%) lower.", "Thicker or wider slabs of this sort weren't tried with an adatom."], "meanings": "An adsorption energy is from the clean slab and the free atom, and is negative where the atom binds. A barrier for hopping is the highest saddle on the lowest route that was found from the adatom's lowest site to a copy of it, less that site's energy. A structure counts as rearranged, and not as a site, if an atom of the slab has left its place, or if the adatom lies over 2 Å below where it would touch the slab from above (by covalent radii).", "doubts": ["Some of these results are doubtful; see the notes after them."], "energies_eV": {"barrier for hopping, in the easiest direction": {"r²SCAN+rVV10": 0.89, "rev-vdW-DF2": 0.825, "RPBE": 0.778}, "barrier for hopping, in any other direction": {"r²SCAN+rVV10": 1.681, "rev-vdW-DF2": 1.381, "RPBE": 1.282}, "adsorption energy": {"r²SCAN+rVV10": -4.766, "rev-vdW-DF2": -5.139, "RPBE": -4.128}, "adsorption energy in the rearranged structure": {"r²SCAN+rVV10": -4.997}}, "agreement_between_methods": ["The barrier for hopping spans 0.112 eV among these 3 methods, or 13% of their mean size.", "The adsorption energy spans 1.011 eV among these 3 methods, or 22% of their mean size.", "They agree on the sign of each energy that more than one of them gives."], "rates_per_second": {"about": "At 25, 100, 250 and 400 °C, for crossing one copy of that saddle from the site that its barrier counts from, by transition-state theory with no tunnelling or recrossing. Every method takes r²SCAN+rVV10's prefactors, which treat the adatom alone, on a held slab, as a quantum harmonic oscillator. The prefactors haven't been checked against measurements, and an error of 0.1 eV in a barrier changes a rate 49-fold at 25 °C and 5.6-fold at 400 °C.", "hopping, in the easiest direction": {"prefactor": "2.8e12, 2.7e12, 2.7e12, 2.7e12 (from vibrations of 2.5, 3.6 and 6.1 THz at the site, and 3.2 and 6.2 THz across the saddle)", "r²SCAN+rVV10": "2.5e-3, 2.6e0, 7.3e3, 5.9e5", "rev-vdW-DF2": "3.1e-2, 2.0e1, 3.1e4, 1.8e6", "RPBE": "1.9e-1, 8.5e1, 8.8e4, 4.1e6", "fastest_over_slowest": "78, 33, 12, 6.9"}, "hopping, in any other direction": {"prefactor": "2.8e12, 2.7e12, 2.7e12, 2.7e12 (assumed to be that for hopping in the easiest direction, so these rates may be tenfold off or more)", "r²SCAN+rVV10": "1.1e-16, 5.4e-11, 1.8e-4, 7.1e-1", "rev-vdW-DF2": "1.2e-11, 6.1e-7, 1.4e-1, 1.3e2", "RPBE": "5.9e-10, 1.3e-5, 1.2e0, 6.9e2", "fastest_over_slowest": "5.6e6, 2.4e5, 7.0e3, 9.7e2"}}, "routes_in_r²SCAN+rVV10": {"barrier for hopping, in the easiest direction": "On the corrected potential the route has 2 moves, of 0.1 and 2.7 Å, and advances by (0.9, -2.6) Å. A move of under 0.3 Å is the surface's own rearrangement, such as a dimer's flip.", "barrier for hopping, in any other direction": "On the corrected potential the route has 4 moves, of 0.1, 3.7, 0.2 and 1.8 Å, and advances by (-4.5, -2.6) Å. A move of under 0.3 Å is the surface's own rearrangement, such as a dimer's flip. At its highest saddle it is mostly the surface's atoms that move."}, "sites_and_saddles_in_r²SCAN+rVV10": {"lowest site": {"nearest_neighbours_A": "1 Mo at 2.36, 1 Mo at 2.54, 1 Mo at 2.69, 1 O at 2.75, 1 Mo at 2.83", "height_over_the_clean_slab's_outermost_atom_A": 0.67, "most_displaced_atom_of_the_slab": "O, by 0.15 Å", "adatom's_Bader_charge_e": -0.34, "adatom's_Hirshfeld_moment_muB": 0.0, "change_in_the_work_function_eV": -0.35, "atoms_around_the_adatom_A": "Rh 0.00 0.00 0.00; Mo 0.69 1.35 -1.81; Mo -1.11 -1.48 -1.74; Mo 1.53 -1.32 -1.77; O -2.61 -0.56 -0.63; Mo -1.95 1.10 -1.73; O 2.99 -0.45 -0.64; O 2.16 2.17 -0.63; O -1.63 -3.11 -0.65; Mo -0.19 -0.09 -4.00; O -3.38 2.08 -0.65; Mo 3.49 1.17 -1.79"}, "saddle of the hop in the easiest direction": {"energy_over_the_lowest_site_eV": 0.89, "nearest_neighbours_A": "1 Mo at 2.28, 1 Mo at 2.50", "height_over_the_clean_slab's_outermost_atom_A": 0.8, "most_displaced_atom_of_the_slab": "O, by 0.18 Å", "adatom's_Bader_charge_e": -0.25, "adatom's_Hirshfeld_moment_muB": 0.0, "change_in_the_work_function_eV": -0.33, "adatom's_rough_share_of_the_motion_along_the_path": 0.95, "atoms_around_the_adatom_A": "Rh 0.00 0.00 0.00; Mo 1.18 0.11 -1.95; Mo -1.60 -0.05 -1.92; O -2.14 -1.73 -0.77; O 2.66 0.98 -0.77; O -2.99 0.92 -0.78; Mo 0.18 2.60 -1.91; Mo -0.62 -2.59 -1.87; Mo 2.00 -2.46 -1.93; O 3.44 -1.65 -0.78; O 1.61 3.48 -0.78; Mo -2.42 2.53 -1.89"}, "saddle of the hop in another direction": {"energy_over_the_lowest_site_eV": 1.681, "nearest_neighbours_A": "1 O at 2.00, 1 O at 2.19, 1 Mo at 2.44, 1 Mo at 2.51, 1 Mo at 2.75", "height_over_the_clean_slab's_outermost_atom_A": 0.72, "most_displaced_atom_of_the_slab": "O, by 1.38 Å, with its neighbours 1 Mo at 1.94, 1 Mo at 2.08, 1 Rh at 2.19 Å", "adatom's_Bader_charge_e": 0.06, "adatom's_Hirshfeld_moment_muB": 0.0, "change_in_the_work_function_eV": -0.26, "adatom's_rough_share_of_the_motion_along_the_path": 0.08, "atoms_around_the_adatom_A": "Rh 0.00 0.00 0.00; O 1.77 -0.87 -0.35; O -1.24 1.73 -0.52; Mo -1.37 0.44 -1.97; Mo 1.64 0.53 -1.82; Mo -0.46 -1.99 -1.83; Mo 0.61 3.08 -1.82; Mo 2.46 -2.07 -1.80; Mo -2.98 -2.16 -1.85; Mo 0.60 -0.79 -4.01; O 1.86 -3.68 -0.72; Mo -2.20 3.08 -1.79"}, "other site 1": {"energy_over_the_lowest_site_eV": 0.279, "nearest_neighbours_A": "1 Mo at 2.40, 1 Mo at 2.44, 1 Mo at 2.75, 1 Mo at 2.84", "height_over_the_clean_slab's_outermost_atom_A": 0.69, "most_displaced_atom_of_the_slab": "O, by 1.00 Å, with its neighbours 1 Mo at 1.92, 1 Mo at 2.11, 1 Mo at 2.17 Å", "adatom's_Bader_charge_e": -0.45, "adatom's_Hirshfeld_moment_muB": 0.0, "change_in_the_work_function_eV": -0.38, "atoms_around_the_adatom_A": "Rh 0.00 0.00 0.00; Mo -0.94 -1.36 -1.74; Mo 0.79 1.40 -1.84; Mo 1.65 -1.26 -1.81; Mo -1.86 1.24 -1.75; O 3.11 -0.45 -0.69; O 2.30 2.17 -0.67; O -3.29 -0.01 -0.69; O -1.54 -2.96 -0.67; O -3.12 2.37 -0.64; Mo -0.06 -0.02 -4.02"}, "rearranged structure": {"energy_over_the_lowest_site_eV": -0.231, "nearest_neighbours_A": "1 Mo at 2.41, 1 Mo at 2.44, 1 Mo at 2.76, 1 Mo at 2.88", "height_over_the_clean_slab's_outermost_atom_A": 0.68, "most_displaced_atom_of_the_slab": "O, by 2.56 Å, with its neighbours 1 Mo at 2.00, 1 Mo at 2.04, 1 Mo at 2.06 Å", "adatom's_Bader_charge_e": -0.47, "adatom's_Hirshfeld_moment_muB": 0.0, "change_in_the_work_function_eV": -0.3, "atoms_around_the_adatom_A": "Rh 0.00 0.00 0.00; Mo -0.94 -1.34 -1.77; Mo 0.83 1.40 -1.82; Mo 1.71 -1.22 -1.79; Mo -1.80 1.22 -1.89; O 3.14 -0.36 -0.64; O 2.28 2.24 -0.63; O -1.49 -2.95 -0.66; O -3.12 2.16 -0.65; Mo 0.00 -0.02 -4.03"}}, "in_the_other_searches": {"rev-vdW-DF2": {"lowest site": {"nearest_neighbours_A": "1 Mo at 2.37, 1 Mo at 2.55, 1 Mo at 2.70, 1 O at 2.74, 1 Mo at 2.82", "size_of_the_adatom's_moment_muB": 0.0}, "saddle of the easiest hop": {"nearest_neighbours_A": "1 Mo at 2.30, 1 Mo at 2.51", "size_of_the_adatom's_moment_muB": 0.0}}, "RPBE": {"lowest site": {"nearest_neighbours_A": "1 Mo at 2.39, 1 Mo at 2.58, 1 Mo at 2.72", "size_of_the_adatom's_moment_muB": 0.0}, "saddle of the easiest hop": {"nearest_neighbours_A": "1 Mo at 2.32, 1 Mo at 2.55", "size_of_the_adatom's_moment_muB": 0.0}}}, "clean_surface": {"work_function_eV": {"r²SCAN+rVV10": 5.16, "rev-vdW-DF2": 5.37, "RPBE": 5.03}, "top_layer's_d_band_centre_from_the_Fermi_level_eV": {"r²SCAN+rVV10": {"Mo": -0.33}}}, "free_atom": {"moment_muB": {"r²SCAN+rVV10": 3.0, "rev-vdW-DF2": 3.0, "RPBE": 3.0}}, "notes_on_the_results": {"doubts": ["The search met a structure in which the atom has gone beneath the surface, or displaced or reacted with its atoms, and which is 0.23 eV lower in r²SCAN+rVV10, 0.26 eV lower in rev-vdW-DF2 and 0.31 eV lower in RPBE. So any barriers are those of a metastable adatom, and the barrier to that structure, which wasn't calculated, may be lower.", "The separate search in rev-vdW-DF2 and RPBE gave a lower barrier for hopping in any other direction. Its saddle isn't quite r²SCAN+rVV10's, so the difference may be a missed path's, and not the functional's."]}, "run_times": ["r²SCAN+rVV10 relaxation of a clean slab (72 atoms): 1,120 s on 16 vCPUs (AMD EPYC).", "search for sites and paths on the learned potential PET-MAD-S v1.6.0 (73 atoms): 451 s on 8 vCPUs (Intel Xeon).", "r²SCAN+rVV10 single points that steer the search in the DFT code, 8 runs (73 atoms): 134 to 1,509 s each on 16 vCPUs (AMD EPYC, Intel Xeon).", "search for sites and paths on the learned potential PET-MAD-S v1.6.0, corrected to the DFT points so far, 2 runs (73 atoms): 646 to 1,021 s each on 8 vCPUs (AMD EPYC).", "r²SCAN+rVV10 points that settle a minimum, and its search for lower states, in the DFT code, 3 runs (73 atoms): 1,024 to 1,115 s each on 16 vCPUs (Intel Xeon, Intel Xeon 6975P-C).", "r²SCAN+rVV10 points that settle a saddle, and its search for lower states, in the DFT code, 2 runs (73 atoms): 761 to 1,787 s each on 16 vCPUs (AMD EPYC, AMD EPYC 9755).", "search for sites and paths on the learned potential PET-MAD-S v1.6.0, corrected to the DFT points so far, 9 runs (73 atoms): 433 to 1,204 s each on 16 vCPUs (AMD EPYC, Intel Xeon).", "r²SCAN+rVV10 single point of a clean slab, with the search for lower states, in the DFT code (72 atoms): 972 s on 16 vCPUs (AMD EPYC).", "r²SCAN+rVV10 states of a free atom in the DFT code (1 atoms): 56 s on 8 vCPUs (AMD EPYC).", "r²SCAN+rVV10 single points for the adatom's vibrations in the DFT code, 2 runs (73 atoms): 704 to 719 s each on 16 vCPUs (AMD EPYC 9755, Intel Xeon).", "rev-vdW-DF2 relaxation of a clean slab, 2 runs (72 atoms): 62 to 429 s each on 16 vCPUs (AMD EPYC, Intel Xeon).", "rev-vdW-DF2 single point of a clean slab, with the search for lower states, in the DFT code (72 atoms): 368 s on 16 vCPUs (Intel Xeon).", "rev-vdW-DF2 states of a free atom in the DFT code (1 atoms): 38 s on 8 vCPUs (AMD EPYC).", "rev-vdW-DF2 points that settle a minimum, and its search for lower states, in the DFT code, 3 runs (73 atoms): 425 to 1,157 s each on 16 vCPUs (AMD EPYC, AMD EPYC 9755, Intel Xeon).", "rev-vdW-DF2 points that settle a saddle, and its search for lower states, in the DFT code, 4 runs (73 atoms): 646 to 1,009 s each on 16 vCPUs (AMD EPYC 9755, Intel Xeon, Intel Xeon 6975P-C).", "rev-vdW-DF2 single points that steer the search in the DFT code, 5 runs (73 atoms): 81 to 316 s each on 16 vCPUs (AMD EPYC, Intel Xeon, Intel Xeon 6975P-C).", "RPBE relaxation of a clean slab, 2 runs (72 atoms): 64 to 455 s each on 16 vCPUs (AMD EPYC, Intel Xeon).", "RPBE single point of a clean slab, with the search for lower states, in the DFT code (72 atoms): 380 s on 16 vCPUs (Intel Xeon).", "RPBE states of a free atom in the DFT code (1 atoms): 24 s on 8 vCPUs (AMD EPYC).", "RPBE points that settle a minimum, and its search for lower states, in the DFT code, 3 runs (73 atoms): 280 to 679 s each on 16 vCPUs (AMD EPYC, AMD EPYC 9755, Intel Xeon 6975P-C).", "RPBE points that settle a saddle, and its search for lower states, in the DFT code, 5 runs (73 atoms): 408 to 1,121 s each on 16 vCPUs (AMD EPYC, AMD EPYC 9755, Intel Xeon, Intel Xeon 6975P-C).", "RPBE single points that steer the search in the DFT code, 5 runs (73 atoms): 127 to 361 s each on 16 vCPUs (AMD EPYC, Intel Xeon, Intel Xeon 6975P-C)."]}